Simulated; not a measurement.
{"formula": "Zr2Rh5Ga", "space_group": "Pbam", "property": "electric field gradients and quadrupole couplings", "method": {"name": "r²SCAN", "program": "dft", "known_error": "In our tests on 74 crystals, 83 quadrupole couplings of various elements lay typically 10% from the measured ones, and within 25% four times in five, though small ones can be far off."}, "notes": ["The gradients are for atoms at rest. Vzz is the tensor's principal value of largest size. A coupling is the size of eQVzz/h, for the isotope's tabulated quadrupole moment Q (Stone, IAEA, INDC(NDS)-0833, 2021). A site's number counts its element's sites in the structure's order."], "caution": "Some of these results are doubtful; see the notes after them.", "values": {"sites": {"Zr": {"Vzz_1e21_V_per_m2": 1.36, "asymmetry": 0.39, "isotope": "91Zr", "quadrupole_coupling_size_MHz": 5.77, "highest_NQR_line_MHz": 1.68}, "Rh1": {"Vzz_1e21_V_per_m2": -6.19, "asymmetry": 0.2}, "Rh2": {"Vzz_1e21_V_per_m2": -6.02, "asymmetry": 0.15}, "Rh3": {"Vzz_1e21_V_per_m2": -6.83, "asymmetry": 0.3}, "Ga": {"Vzz_1e21_V_per_m2": 3.44, "asymmetry": 0.85, "Vzz_axis": "at 80° to its shortest bond (to Rh)", "isotope": "69Ga", "quadrupole_coupling_size_MHz": 14.2, "highest_NQR_line_MHz": 7.93}}}, "structure": {"cell": {"a": 5.519, "b": 10.932, "c": 4.045}, "sites": [["Zr", "4g", 0.1902, 0.1381, 0], ["Rh", "2b", 0, 0, 0.5], ["Rh", "4g", 0.1956, 0.3895, 0], ["Rh", "4h", 0.0586, 0.747, 0.5], ["Ga", "2d", 0, 0.5, 0.5]], "relaxed_in": "r²SCAN", "starting_structure": "a calculated one from the Alexandria database"}, "ground_state": {"method": "r²SCAN", "program": "dft", "energy_above_hull_meV_per_atom": 0, "magnetic_order": "none"}, "notes_on_the_results": {"notes": ["By Löwdin's projections, Ga's p orbital along the axis of Vzz holds 0.80 electrons, and the two across it 0.84 each on average. These counts move charge from anions to cations, so they compare only between sites with like neighbours, and to about 0.03 electron. In our tests an imbalance of under 0.2 electron followed the gradient poorly.", "At Zr, Rh1, Rh2 and Rh3, a coarser mesh of k-points may change the gradient by up to a quarter, or by 0.04 × 10²¹ V/m² where it is small.", "Where the asymmetry is near 1, Vzz's sign and axis say little."]}, "run_times": {"this_property": ["r²SCAN single point with electric field gradients, 2 runs (16 atoms): 13 s (378 k-points) and 25 s (704 k-points) on 16 vCPUs (AMD EPYC).", "r²SCAN single point (16 atoms, 378 k-points): 25 s on 16 vCPUs (AMD EPYC).", "Together these used 17 vCPU-minutes."]}}